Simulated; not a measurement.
{"formula": "Li2PbCdO4", "space_group": "I-42m", "property": "effective masses", "method": {"name": "r²SCAN without spin–orbit coupling or phonons, as the bare bands' conductivity masses, averaged over each edge's carriers at 300 K", "program": "The DFT code and BoltzTraP2 26.3.1"}, "notes": ["A carrier's mass is the harmonic mean over directions.", "The distance to the next band is the least at one k-point, among the states within 0.1 eV of the edge.", "Coordinates of k are in the reciprocal axes of the conventional cell.", "The remaining notes are on the crystal's structure and ground state.", "The gap of an oxide of Zn, Cd, In or tetravalent Sn in r²SCAN is often half the real one."], "caution": "Some of these results are doubtful; see the notes after them.", "values": {"electron_mass_mₑ": 0.26, "electron_masses_by_direction_mₑ": {"in the ab plane": 0.26, "along c": 0.27}, "electron_density_of_states_mass_mₑ": 0.25, "effective_density_of_conduction_states_at_300_K_per_cm3": 3.2e+18, "conduction_bottom_at": "Γ", "distance_to_the_next_conduction_band_eV": "over 5", "hole_mass_mₑ": 3.2, "hole_masses_by_direction_mₑ": {"in the ab plane": 2.5, "along c": 7.6}, "hole_density_of_states_mass_mₑ": 15, "effective_density_of_valence_states_at_300_K_per_cm3": 1.4e+21, "valence_top_at": "near k = (0.29, 0.29, 0.86)", "distance_to_the_next_valence_band_eV": 0.01}, "structure": {"cell": {"a": 5.165, "c": 7.551}, "sites": [["Li", "4d", 0, 0.5, 0.25], ["Pb", "2a", 0, 0, 0], ["Cd", "2b", 0, 0, 0.5], ["O", "8i", 0.2397, 0.2397, 0.1486]], "relaxed_in": "r²SCAN", "starting_structure": "a calculated one from the Alexandria database"}, "ground_state": {"method": "r²SCAN", "program": "dft", "energy_above_hull_meV_per_atom": 42, "magnetic_order": "none"}, "notes_on_the_results": {"notes": ["Electrons, whose edge lies at Γ: 0.26 mₑ in the ab plane and 0.27 along c, with a harmonic mean of 0.26. Their density-of-states mass, with all bands and valleys, is 0.25 mₑ. At the edge's own wavevector, the next band lies 5.22 eV higher. Among the states within 0.1 eV of the edge, that vertical distance falls to about 5.08 eV.", "The gap of these bands, 1.12 eV, is well under HSE06's with spin–orbit coupling, 2.05, so a light band's mass is probably too light."], "on_the_method": {"known_error": "We have no test on bands as narrow as its holes', whose masses depend strongly on the functional, and whose real carriers often hop as small polarons."}}, "run_times": {"this_property": ["r²SCAN single point with band energies, 5 runs (8 atoms, 5×5×5 k-mesh): from 9 s (bands at 1 k-point) to 24 s (bands at 254 k-points) on 4 vCPUs (Intel Xeon), summing to 72 s.", "r²SCAN single point with band energies, 2 runs (8 atoms, 5×5×5 k-mesh, bands at 320 k-points): 10 s each on 16 vCPUs (Intel Xeon).", "BoltzTraP2, band interpolation and Boltzmann transport (8 atoms, 4 bands, 612 irreducible k-points): 35 s on 4 vCPUs (AMD EPYC).", "Together these used 12 vCPU-minutes."]}}